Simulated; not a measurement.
{"material": "Ccce AuSn₄(010) on Fm-3m PmPo(100)", "family": "joints between two conductors", "design": {"substrate": "PmPo", "film": "AuSn4", "fit": 1}, "method": "One abrupt interface between two stoichiometric slabs in vacuum, at 0 K, with the film strained to the substrate. Indices are on the axes of each space group's standard setting. Each crystal was relaxed beforehand in r²SCAN+rVV10 in VASP. The learned potential PET-MAD ranked its faces and endings, and with D3 chose the arrangement, and but for magnetic metals and some other magnets set the film's thinning and inner displacements and each slab's far face, which DFT holds as they are. r²SCAN+rVV10 in our DFT code (PAW, 480 eV, dipole correction) relaxed up to 6 Å on each side of the interface, and the same atoms of each slab alone, for up to three pairs of endings. The values are those of the pair with the highest work of separation less the cost of its two cuts, which is the potential's less what the bare slabs gain in DFT.", "check_against_measurements": {"summary": "The works were compared with published values for 30 pairs. The 6 pairs of solid elements, whose values rest on estimated surface energies, were 0.27 J/m² off (root mean square), but the 24 of a metal on a carbide, nitride or boride, mostly measured as liquid drops and then raised by 28% (the median by which the solid metals' calculated surface energies exceed their liquids' measured surface tensions), were 1.3 J/m² too high on average, and their differences hardly beat predicting none (1.15 against 1.26 J/m²). The work functions of 41 faces, nearly all of elements, were 0.31 eV off, and 0.11 eV too low on average. Works between other compounds, and the distance, are unchecked. About a fifth of the library was added after this comparison: most of its magnets, ordered alloys and semimetals, every crystal of over 24 atoms, and those with Pr, Nd or a noble gas.", "properties": {"work of separation": {"bar": "missed, with an error in a change of 1.18 J/m², against a bar of 0.45 and 1.44 for predicting no change", "least_change_taken_as_resolved": "1.45 J/m²"}, "contact potential": {"bar": "missed, with an error in a change of 0.41 eV, against a bar of 0.30 and 0.82 for predicting no change", "least_change_taken_as_resolved": "0.45 eV"}}}, "warnings": ["The 4f electrons of Pm are held in the core, as for a trivalent atom, by pslibrary's PAW files with an added f projector that was set by agreement with VASP.", "Nothing tests how far the two crystals would react in time, or whether this interface could be grown. Other faces, endings or oxygen contents can give very different values."], "caution": "Some of these results are doubtful; see the notes after them.", "substrate": {"formula": "PmPo", "space_group": "Fm-3m", "lattice_lengths_A": [6.436, 6.436, 6.436], "face": "(100)", "cells_in_the_ending": 1, "outer_planes_before_relaxing": "PmPo, PmPo at 3.2 Å", "on_the_relaxed_bare_face": "each element's outermost atom lies at a depth of 0.0 Å for Po and 0.8 Å for Pm", "bare_work_function_eV": 3.25}, "film": {"formula": "AuSn4", "space_group": "Ccce", "lattice_lengths_A": [6.533, 11.803, 6.516], "face": "(010)", "cells_in_the_ending": 1, "outer_planes_before_relaxing": "Au, Sn₄ at 1.5 Å (the cut goes through a plane of Au₂, and leaves it partly filled, with Au)", "on_the_relaxed_bare_face": "each element's outermost atom lies at a depth of 0.0 Å for Au and 0.6 Å for Sn", "note": "The lattice lengths are the unstrained crystal's, and the bare levels the strained film's.", "bare_work_function_eV": 4.3}, "fit": "1 cell of AuSn₄(010) on 2 of PmPo(100), with [100] along [001], in 41.4 Å² and 36 atoms; the film is strained by −1.2% and −1.5% in the plane and +1.7% along its normal", "values": {"work_of_separation_J_per_m2": 1.19, "shortest_distance_across_A": 2.83, "contact_potential_eV": 1.05}, "standard_errors": {}, "definitions": {"work_of_separation_J_per_m2": "The energy to part the interface into two relaxed slabs, with the film still strained.", "shortest_distance_across_A": "The shortest distance between an atom of the substrate and one of the film.", "contact_potential_eV": "The film's work function less the substrate's, on the bare faces that join."}, "search": ["the learned potential PET-MAD, with D3's dispersion, relaxed 32 placings, and has a work of separation of 1.47 J/m² for this one", "PmPo ends, before relaxing and in one cell of its face, in PmPo, PmPo at 3.2 Å", "AuSn₄ ends, before relaxing and in one cell of its face, in Au, Sn₄ at 1.5 Å (the cut goes through a plane of Au₂, and leaves it partly filled, with Au)", "the potential has no spin, and was given La in place of Pm"], "other_endings": [], "bonding": "shortest distance across 2.83 Å (Au–Po, the film's atom first); contacts within 1.17 times their covalent radii and 0.7 Å of both atoms' shortest: Au–Po 2.4 per nm² at 2.83 Å, Sn–Pm 19.3 per nm² at 3.32–3.36 Å, Au–Pm 9.7 per nm² at 3.47–3.48 Å", "structure": {"cell_A": [[4.551, 4.551, 0.0], [-4.551, 4.551, 0.0], [0.0, 0.0, 38.4]], "symbols": "Pm Po Pm Po Pm Po Pm Po Pm Po Pm Po Pm Po Pm Po Au Sn Sn Sn Sn Sn Sn Sn Sn Au Au Sn Sn Sn Sn Sn Sn Sn Sn Au", "substrate_atoms": 16, "positions_from_the_learned_potential_A": [[-2.26, 6.83, 8.11], [-4.54, 4.55, 7.5], [-4.54, 4.55, 10.99], [-2.27, 6.83, 11.25], [-2.26, 6.83, 14.42], [-4.54, 4.55, 14.47], [-4.53, 4.54, 18.99], [-2.26, 6.81, 17.6], [-2.26, 2.28, 8.11], [0.01, 4.55, 7.5], [0.01, 4.55, 10.99], [-2.27, 2.28, 11.25], [-2.26, 2.28, 14.52], [0.01, 4.55, 14.48], [0.02, 4.54, 18.99], [-2.25, 2.27, 17.83], [-2.24, 2.27, 30.9], [-0.23, 6.76, 30.33], [0.31, 2.34, 30.35], [-2.31, 4.84, 30.4], [2.38, 4.26, 30.38], [0.82, 6.83, 27.54], [-0.72, 2.27, 27.54], [-2.23, 5.3, 27.5], [2.32, 3.79, 27.49], [0.04, 4.55, 25.95], [-4.51, 4.55, 25.94], [-2.23, 3.8, 24.39], [2.32, 5.32, 24.4], [-0.73, 6.83, 24.35], [0.81, 2.28, 24.35], [-2.24, 4.3, 21.53], [2.3, 4.79, 21.54], [0.23, 6.82, 21.58], [-0.16, 2.26, 21.58], [-2.24, 6.82, 20.48]], "relaxed_positions_A": [[-2.26, 6.83, 8.11], [-4.54, 4.55, 7.5], [-4.54, 4.55, 10.99], [-2.27, 6.83, 11.25], [-2.27, 6.83, 14.35], [-4.55, 4.55, 14.4], [-4.52, 4.55, 19.02], [-2.25, 6.82, 17.5], [-2.26, 2.28, 8.11], [0.01, 4.55, 7.5], [0.01, 4.55, 10.99], [-2.27, 2.28, 11.25], [-2.27, 2.28, 14.51], [0.0, 4.56, 14.4], [0.03, 4.54, 19.01], [-2.25, 2.27, 17.79], [-2.25, 2.27, 30.73], [-0.25, 6.76, 30.16], [0.3, 2.34, 30.18], [-2.32, 4.84, 30.23], [2.37, 4.26, 30.21], [0.81, 6.83, 27.37], [-0.73, 2.27, 27.38], [-2.24, 5.3, 27.33], [2.31, 3.79, 27.32], [0.03, 4.55, 25.78], [-4.52, 4.55, 25.77], [-2.24, 3.78, 24.29], [2.31, 5.32, 24.29], [-0.75, 6.82, 24.23], [0.81, 2.27, 24.23], [-2.25, 4.32, 21.43], [2.3, 4.77, 21.44], [0.21, 6.82, 21.47], [-0.15, 2.27, 21.47], [-2.24, 6.82, 20.32]], "largest_force_eV_per_A": 0.036}, "notes_on_the_results": {"warnings": ["The joined cell has rearranged, moving an atom of Pm in PmPo by 1.3 Å, and another search could end elsewhere."]}, "run_times": ["structure search with the learned potential PET-MAD and D3 (36 atoms): 157 s on 16 vCPUs (Intel Xeon).", "r²SCAN+rVV10 relaxation of a slab in our DFT code, 2 runs (16 to 36 atoms): 54 to 212 s each on 16 vCPUs (AMD EPYC).", "r²SCAN+rVV10 single point of a slab in our DFT code, 2 runs (16 to 36 atoms): 54 to 184 s each on 16 vCPUs (AMD EPYC).", "r²SCAN+rVV10 relaxation of a slab in our DFT code (20 atoms): 42 s on 16 vCPUs (AMD EPYC).", "r²SCAN+rVV10 single point of a slab in our DFT code (20 atoms): 32 s on 16 vCPUs (AMD EPYC)."]}